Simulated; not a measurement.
{"formula": "NaCeTi2O6", "space_group": "Pmn2_1", "property": "Bader charges", "method": {"name": "r²SCAN+U (U = 1 eV on Ce and 1.4 eV on Ti), with Bader's analysis of the density", "program": "our DFT code", "known_error": "In our tests on over 100 crystals, our DFT code's and VASP's mean charges of an element differed by 0.01 e in the median, and by about 0.3 e at most, in perchlorates, where our DFT code's match a calculation with all the electrons."}, "notes": ["A Bader charge is not an oxidation state: in a salt it's usually smaller, and in an alloy it also counts how the atoms share the space.", "Our own script averages the atoms' charges, and gives any maximum of the density on a bond between two like atoms of a non-metal or metalloid to those atoms.", "The remaining notes are on the crystal's structure and ground state.", "In our tests on UO₂, CeO₂ and CeF₃, the gap in r²SCAN+U was about 1 to 3 eV too narrow (against the measured gaps in Chen and Kaltsoyannis, J. Phys. Chem. C 126, 11426, 2022; Lukens et al., Chemical Science, 2023; and Itoh et al., Journal of Luminescence, 2009).", "r²SCAN+U can choose the wrong magnetic order, or give one to a crystal that really has none."], "caution": "The crystal's structure or ground state is in some doubt; see the notes after the results.", "structure": {"cell": {"a": 7.694, "b": 5.466, "c": 5.424}, "sites": [["Na", "2a", 0, 0.2249, 0], ["Ce", "2a", 0, 0.7168, 0.4895], ["Ti", "4b", 0.2487, 0.2459, 0.4937], ["O", "2a", 0, 0.261, 0.5623], ["O", "2a", 0, 0.7629, 0.9279], ["O", "4b", 0.2142, 0.9646, 0.283], ["O", "4b", 0.2161, 0.4691, 0.2176]], "relaxed_in": "r²SCAN+U (U = 1 eV on Ce and 1.4 eV on Ti)", "starting_structure": "a guess, made by putting other elements into another crystal's structure, and relaxing or resizing it with learned potentials"}, "values": {"mean_charges_e": {"Na": 0.89, "Ce": 2.17, "Ti": 2.38, "O": -1.3}, "mean_basin_volumes_Å3": {"Na": 8.0, "Ce": 16.5, "Ti": 6.7, "O": 12.7}}, "ground_state": {"method": "r²SCAN+U", "program": "our DFT code", "energy_above_hull_meV_per_atom": 0, "magnetic_order": "antiferromagnetic", "kind_of_order_is_decided_in_this_method": false}, "notes_on_the_results": {"notes": ["The remaining notes are on the crystal's structure and ground state.", "The magnetic order is undecided, since the lowest states are too close to rank with confidence.", "The gap depends on the order: in r²SCAN+U and on the same k-points, another state, with a net moment of 1.0 μB per formula unit, has a gap that is 0.11 eV narrower."]}, "run_times": {"this_property": ["Our DFT code, r²SCAN+U single point with Bader charges (20 atoms, 200 k-points, spin-polarised): 53 s on 16 vCPUs (AMD EPYC)."]}}